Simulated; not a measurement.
{"formula": "Sr2GaGeN", "space_group": "P2_1/m", "property": "Seebeck coefficient against doping and temperature", "of": {"carriers": "electrons"}, "method": {"name": "Boltzmann equation at a constant relaxation time, on HSE06's bands with spin–orbit coupling, as our own script fitted them to its levels and r²SCAN's", "program": "The DFT code and BoltzTraP2 26.3.1", "known_error": "In our tests on 16 doped crystals with gaps under 1 eV in r²SCAN, it missed 66 measured coefficients by 20 μV/K in the median, and nine in ten by under 70. Our checks add no k-points between the lines that a note describes, so a value can occasionally be off by several times what they show, above all where many bands cross near an edge, as in a supercell."}, "notes": ["The undoped values hang on the gap, and the coefficient above all on the assumption that electrons and holes have the same relaxation time. At 300 K they hold only for a perfect crystal, since a real one's defects can outnumber so few carriers.", "Each mass is that of one parabolic band with as many electrons and the same conductivity or Seebeck coefficient. Those are of the electrons alone, and count the undoped crystal's own among them.", "The values without an axis are for grains of all orientations side by side. In so low a symmetry the axes are the conductivity's principal ones, which are found anew at each doping and temperature.", "While one sign of carrier conducts, the coefficient depends on how the relaxation time changes with energy, and not on its length. The second set of values has scattering in proportion to the density of states, which in doped crystals missed measurements by more, nearly always falling short, and sometimes had the wrong sign.", "The highest power factor is sought among the dopings of 10¹⁷ to 10²¹ per cm³ that give the coefficient the carriers' own sign, and leave the Fermi level within 0.5 eV of the gap.", "Doping only moves the Fermi level in the static crystal's bands, which is crude at 10²¹ per cm³. Phonon drag and polarons are left out, and whether the crystal can be so doped or so heated isn't calculated."], "caution": "Some of these results are doubtful; see the notes after them.", "structure": {"cell": {"a": 6.915, "b": 4.065, "c": 8.772, "beta": 108.63}, "sites": [["Sr", "2e", 0.1871, 0.25, 0.3776], ["Sr", "2e", 0.2016, 0.25, 0.9661], ["Ga", "2e", 0.5351, 0.25, 0.7533], ["Ge", "2e", 0.6747, 0.25, 0.2987], ["N", "2e", 0.8224, 0.25, 0.8293]], "relaxed_in": "r²SCAN", "starting_structure": "a calculated one from the Materials Project"}, "values": {"net_doping_per_cm3": [1e+18, 1e+19, 1e+20, 1e+21], "seebeck_coefficient_microvolt_per_K": {"300 K": [-533, -336, -149, -37], "600 K": [-225, -409, -223, -70], "900 K": [134, -172, -264, -98]}, "seebeck_coefficient_with_scattering_by_density_of_states_microvolt_per_K": {"300 K": [-500, -303, -118, -12], "600 K": [113, -353, -182, -28], "900 K": [268, 67, -208, -52]}, "seebeck_coefficient_by_axis_microvolt_per_K": {"best conducting": {"300 K": [-535, -338, -151, -42], "600 K": [null, -408, -228, -83], "900 K": [242, -54, -272, -115]}, "second": {"300 K": [-525, -328, -142, -27], "600 K": [-523, -403, -211, -49], "900 K": [-284, -386, -249, -68]}, "third": {"300 K": [-560, -362, -170, -40], "600 K": [-431, -435, -242, -68], "900 K": [-199, -348, -277, -87]}}, "conductivity_over_relaxation_time_1e18_per_ohm_m_s": {"300 K": [0.048, 0.48, 4.8, 40], "600 K": [0.079, 0.47, 4.6, 38], "900 K": [0.68, 0.71, 4.2, 35]}, "conductivity_over_relaxation_time_by_axis_1e18_per_ohm_m_s": {"best conducting": {"300 K": [0.071, 0.71, 7.2, 64], "600 K": [0.15, 0.71, 6.9, 63], "900 K": [1.6, 1.4, 6.7, 61]}, "second": {"300 K": [0.062, 0.62, 5.9, 40], "600 K": [0.069, 0.55, 5.3, 37], "900 K": [0.32, 0.59, 4.6, 32]}, "third": {"300 K": [0.012, 0.12, 1.4, 16], "600 K": [0.02, 0.14, 1.5, 14], "900 K": [0.12, 0.19, 1.4, 13]}}, "undoped_seebeck_coefficient_microvolt_per_K": {"300 K": 420, "600 K": 229, "900 K": 169}, "undoped_seebeck_coefficient_with_scattering_by_density_of_states_microvolt_per_K": {"300 K": 763, "600 K": 394, "900 K": 279}, "undoped_seebeck_coefficient_by_axis_microvolt_per_K": {"best conducting": {"300 K": 634, "600 K": 358, "900 K": 266}, "second": {"300 K": -517, "600 K": -320, "900 K": -248}, "third": {"300 K": 36, "600 K": -132, "900 K": -179}}, "undoped_conductivity_over_relaxation_time_1e18_per_ohm_m_s": {"300 K": 0.00023, "600 K": 0.08, "900 K": 0.71}, "undoped_conductivity_over_relaxation_time_by_axis_1e18_per_ohm_m_s": {"best conducting": {"300 K": 0.00055, "600 K": 0.19, "900 K": 1.7}, "second": {"300 K": 0.00011, "600 K": 0.036, "900 K": 0.3}, "third": {"300 K": 3.9e-05, "600 K": 0.014, "900 K": 0.12}}, "undoped_carriers_of_each_sign_per_cm3": {"300 K": 1300000000000000.0, "600 K": 4.9e+17, "900 K": 4.7e+18}, "fermi_level_above_the_conduction_band_bottom_eV": {"300 K": [-0.1, -0.04, 0.04, 0.26], "600 K": [-0.24, -0.13, 0.01, 0.24], "900 K": [-0.29, -0.23, -0.05, 0.22]}, "conductivity_mass_in_electron_masses": {"300 K": [0.58, 0.58, 0.58, 0.71], "600 K": [0.61, 0.61, 0.62, 0.74], "900 K": [0.66, 0.66, 0.67, 0.8]}, "seebeck_mass_in_electron_masses": {"300 K": [1.4, 1.4, 1.3, 1.2], "600 K": [1.3, 1.3, 1.3, 1.2], "900 K": [1.2, 1.2, 1.2, 1.2]}, "highest_power_factor_over_relaxation_time_1e10_W_per_m_K2_s": {"300 K": 11, "600 K": 26, "900 K": 40}, "doping_at_that_power_factor_per_cm3": {"300 K": 1e+20, "600 K": 3e+20, "900 K": 4e+20}, "seebeck_coefficient_at_that_power_factor_microvolt_per_K": {"300 K": -146, "600 K": -150, "900 K": -160}, "gap_of_these_bands_eV": 0.5}, "ground_state": {"method": "r²SCAN", "program": "dft", "energy_above_hull_meV_per_atom": 0, "magnetic_order": "none"}, "notes_on_the_results": {"notes": ["The bands are r²SCAN's, corrected by a fit to HSE06's own levels at 40 k-points. Near the edges the fit misses a point that is left out of it by about 2 meV, on average.", "The bands have a gap of 0.50 eV, against a gap of 0.22 eV in r²SCAN with spin–orbit coupling. HSE06 was made self-consistent on a thin k-mesh, which can widen a narrow gap by about 0.05 eV.", "Within 0.3 eV of their bottom, the conduction bands have minima at the zone-boundary point k = (0.5, 0.5, −0.5) (one valley, shared by 2 bands). Here k is in the reciprocal axes of the conventional cell. Valleys with a barrier of under 15 meV between them count as one. Where two bands cross, the interpolation can make the crossing look like a valley.", "The sums count the calculated bands' states within 1.2 eV of the band edges, with BoltzTraP2's limit on the Fermi function's argument (fd._FD_XMAX) set to 60. For the second set, our script finds the mean squared velocity at each energy in bins of 0.005 meV, on up to eight randomly shifted k-meshes.", "BoltzTraP2 interpolated the bands from 1,627 k-points that symmetry leaves distinct, and misses further points near the edges by about 1 meV. The crystal's lattice planes lie up to 8.3 Å apart, so each k-point near a band edge was put on a line of 12 across the zone, at right angles to those planes. As a check, the sums were repeated with lines of half as many, and with a Fourier series that is smoother from one line to the next, each time with other random shifts. That changes the given tables of Seebeck coefficients and conductivities by 4% or less, with a coefficient's size taken as at least 86 μV/K and at most 500. Any that it changes by over 5%, or doesn't give, is null, as is an axis's coefficient wherever its conductivity is. So is any mass or power factor that rests on one, or itself changes by over 10%, or whose best doping isn't settled.", "The undoped crystal's own electrons and holes change the coefficient by 10 μV/K or more up to 10¹⁸ per cm³ at 600 K and up to 10¹⁹ at 900 K, and the second set's often at heavier doping and lower temperature too. Those values, of which some even have their sign reversed, hang on the gap, and on giving electrons and holes the same relaxation time.", "The remaining notes are on the crystal's structure and ground state.", "In r²SCAN, a gap as narrow as this crystal's is often half the real one, or less."]}, "run_times": {"this_property": ["r²SCAN+SOC single point with band energies, 8 runs (10 atoms, 96 k-points): from 14 s (bands at 8 k-points) to 39 s (bands at 128 k-points) on 16 vCPUs (AMD EPYC), summing to 3.7 min.", "Gaussian-process model of a hybrid's correction to the bands, 3 runs: 1 s each on 4 vCPUs (Intel Xeon), summing to 3 s.", "HSE06+SOC single point with band energies, 2 runs (10 atoms, 18 k-points, light settings): 75 s (bands at 14 k-points) and 85 s (bands at 18 k-points) on 16 vCPUs (AMD EPYC).", "r²SCAN+SOC single point with band energies, 8 runs (10 atoms, 96 k-points): from 29 s to 1.8 min (both of those: bands at 134 k-points) on 16 vCPUs (Intel Xeon), summing to 9.0 min.", "BoltzTraP2, band interpolation and Boltzmann transport, 3 runs (10 atoms, 6 bands): from 23 s to 73 s (both of those: 1,627 irreducible k-points) on 4 vCPUs (AMD EPYC), summing to 2.4 min.", "BoltzTraP2, band interpolation and search for valleys (10 atoms, 6 bands, 564 irreducible k-points): 20 s on 4 vCPUs (AMD EPYC).", "Together these used 4.3 vCPU-hours."]}}